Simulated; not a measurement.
{"formula": "AlTa3N4", "space_group": "Pm-3m", "property": "phonon spectrum", "method": {"name": "harmonic phonons by finite displacements in r²SCAN", "program": "Our DFT code for the forces and phonopy 4.13 for the interpolation, with our own scripts for the force constants and sums", "known_error": "In our tests of r²SCAN, 11 of 136 crystals with a measured structure had an imaginary mode, and in 7 crystals whose lowest mode was at 20i to 73i cm⁻¹, VASP's lay within 9 cm⁻¹ of it."}, "notes": ["The force constants are from frozen waves at 5 distinct wavevectors, on a superlattice that is at least 12 Å across.", "The electrons are smeared by 0.15 eV, which weakens any anomaly that comes from the Fermi surface.", "The zone's boundary is listed only where a wave doubles the cell.", "In a metal an imaginary mode can depend on the functional: in our test on a compound without moments, one of about 70i cm⁻¹ in r²SCAN was a real 75 in PBEsol.", "The k-points can move a metal's low modes far: in our tests a denser mesh raised one by half in one metal, and made a large imaginary one real in another.", "The dispersion's lines are in the reciprocal axes of the conventional cell, and run from Γ up to the wave that doubles the primitive cell. A point with * is interpolated, which is least sure for the lowest branches, and can make a real mode imaginary.", "A negative frequency is an imaginary one.", "The values leave out spin–orbit coupling."], "caution": "Some of these results are doubtful; see the notes after them.", "structure": {"cell": {"a": 4.356}, "sites": [["Al", "1a", 0, 0, 0], ["Ta", "3c", 0, 0.5, 0.5], ["N", "1b", 0.5, 0.5, 0.5], ["N", "3d", 0.5, 0, 0]], "relaxed_in": "r²SCAN", "starting_structure": "an ordered model of a disordered alloy, made by putting other elements into a structure from the Materials Project or the Crystallography Open Database and relaxing it with the learned potential PET-OMat"}, "values": {"has_imaginary_modes": true, "most_imaginary_frequency_cm-1": -307, "most_imaginary_at": "M", "highest_frequency_cm-1": 631, "optical_frequencies_at_gamma_cm-1": [-206, -206, -206, 91, 91, 91, 172, 172, 172, 219, 219, 219, 467, 467, 467, 481, 481, 481, 505, 505, 505], "frequencies_at_zone_boundary_cm-1": {"M": [-307, -158, -94, -73, 78, 78, 80, 80, 101, 108, 116, 143, 195, 212, 212, 474, 477, 477, 565, 565, 599, 619, 619, 631], "X": [-160, -160, -142, -142, -133, 68, 68, 80, 80, 131, 135, 148, 201, 201, 209, 472, 472, 484, 484, 492, 492, 601, 603, 631], "R": [-120, -120, 54, 54, 54, 80, 80, 100, 100, 100, 112, 177, 224, 224, 224, 556, 556, 556, 617, 617, 617, 626, 626, 626]}, "dispersion_cm-1": {"(ζ, 0, 0)": {"ζ = 0": [-206, -206, -206, 0, 0, 0, 91, 91, 91, 172, 172, 172, 219, 219, 219, 467, 467, 467, 481, 481, 481, 505, 505, 505], "ζ = 1/8*": [-202, -202, -183, 31, 31, 59, 89, 89, 96, 158, 158, 161, 212, 212, 214, 469, 469, 481, 481, 496, 499, 505, 505, 522], "ζ = 1/4*": [-189, -189, -120, 39, 39, 83, 83, 99, 101, 101, 109, 118, 205, 205, 209, 471, 471, 483, 483, 503, 503, 543, 558, 559], "ζ = 3/8*": [-172, -172, -108, -108, -107, 68, 68, 83, 83, 104, 124, 140, 203, 203, 209, 472, 472, 484, 484, 497, 497, 586, 590, 611], "ζ = 1/2": [-160, -160, -142, -142, -133, 68, 68, 80, 80, 131, 135, 148, 201, 201, 209, 472, 472, 484, 484, 492, 492, 601, 603, 631]}, "(ζ, ζ, 0)": {"ζ = 0": [-206, -206, -206, 0, 0, 0, 91, 91, 91, 172, 172, 172, 219, 219, 219, 467, 467, 467, 481, 481, 481, 505, 505, 505], "ζ = 1/8*": [-198, -182, -178, 41, 48, 76, 87, 89, 89, 136, 137, 157, 208, 208, 212, 470, 482, 493, 498, 500, 501, 505, 521, 524], "ζ = 1/4*": [-179, -147, -146, -119, -38, 25, 80, 83, 84, 103, 118, 125, 203, 206, 213, 472, 485, 499, 528, 543, 549, 560, 561, 569], "ζ = 3/8*": [-270, -161, -127, -77, 58, 74, 77, 88, 93, 103, 104, 139, 199, 211, 213, 471, 483, 485, 556, 564, 584, 603, 603, 614], "ζ = 1/2": [-307, -158, -94, -73, 78, 78, 80, 80, 101, 108, 116, 143, 195, 212, 212, 474, 477, 477, 565, 565, 599, 619, 619, 631]}, "(ζ, ζ, ζ)": {"ζ = 0": [-206, -206, -206, 0, 0, 0, 91, 91, 91, 172, 172, 172, 219, 219, 219, 467, 467, 467, 481, 481, 481, 505, 505, 505], "ζ = 1/8*": [-181, -176, -176, 55, 55, 64, 64, 87, 93, 124, 124, 148, 204, 210, 210, 492, 492, 500, 502, 503, 503, 523, 523, 524], "ζ = 1/4": [-185, -185, -120, -70, -70, 48, 81, 81, 95, 100, 100, 126, 207, 216, 216, 520, 520, 546, 556, 562, 562, 565, 566, 566], "ζ = 3/8*": [-173, -173, 33, 59, 59, 74, 74, 90, 98, 101, 101, 131, 221, 222, 222, 545, 545, 559, 601, 603, 603, 606, 608, 608], "ζ = 1/2": [-120, -120, 54, 54, 54, 80, 80, 100, 100, 100, 112, 177, 224, 224, 224, 556, 556, 556, 617, 617, 617, 626, 626, 626]}}, "density_of_states": {"bin_width_cm-1": 40, "percent_of_modes": [1, 8, 18, 5, 0, 12, 0, 0, 0, 0, 0, 2, 11, 9, 8, 7], "percent_imaginary": 18.3}, "mean_frequency_cm-1": null, "zero_point_energy_meV_per_atom": null, "vibrational_entropy_J_per_K_mol_atoms": null, "isochoric_heat_capacity_J_per_K_mol_atoms": null}, "ground_state": {"method": "r²SCAN", "program": "our DFT code", "energy_above_hull_meV_per_atom": 570, "magnetic_order": "none"}, "notes_on_the_results": {"notes": ["The imaginary modes weren't calculated again with more k-points, although too few can make one where the bands are steep.", "There are imaginary modes at 5 of the 5 wavevectors that were calculated. The lowest calculated mode is 307i cm⁻¹ at M. It has 100% of its kinetic energy on N. N moves furthest. So the crystal, as calculated, would distort at 0 K.", "The sums over the modes don't count as values, since they need every mode to be real. With every imaginary mode, which is 18.3% of all, taken as a real one of the same size, the sums over the zone give a mean frequency of 286 cm⁻¹, a zero-point energy of 53.2 meV per atom, and at 298 K an entropy of 27.6 and a heat capacity of 20.4 J/(K·mol of atoms). The lowest gap in the spectrum runs from 177 to 195 cm⁻¹."]}, "run_times": {"this_property": ["Our DFT code, r²SCAN single point (8 atoms, 1,024 k-points): 5 s on 4 vCPUs (AMD EPYC).", "Our DFT code, r²SCAN single point, 13 runs: from 12 s (8 atoms, 1,024 k-points) to 83 s (32 atoms, 256 k-points) on 16 vCPUs, summing to 7.7 min.", "phonopy, phonon spectrum and thermal properties from given force constants (8 atoms): 1 s on 4 vCPUs (Intel Xeon).", "phonopy, phonon density of states from given force constants (8 atoms): 1 s on 4 vCPUs (Intel Xeon).", "phonopy, phonon dispersion from given force constants (8 atoms): 1 s on 4 vCPUs (Intel Xeon).", "Together these used 2.0 vCPU-hours."]}}